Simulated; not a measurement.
{"formula": "SnGe2As3", "space_group": "C2/m", "property": "Bader charges", "method": {"name": "r²SCAN+rVV10, with Bader's analysis of the density", "program": "our DFT code", "known_error": "In our tests on over 100 crystals, our DFT code's and VASP's mean charges of an element differed by 0.01 e in the median, and by about 0.3 e at most, in perchlorates, where our DFT code's match a calculation with all the electrons."}, "notes": ["Sites are numbered by element in the order of the structure's list, and are given only where an element's atoms differ by 0.05 e or more.", "A Bader charge is not an oxidation state: in a salt it's usually smaller, and in an alloy it also counts how the atoms share the space.", "Our own script averages the atoms' charges, and gives any maximum of the density on a bond between two like atoms of a non-metal or metalloid to those atoms.", "The values leave out spin–orbit coupling."], "caution": "The crystal's structure or ground state is in some doubt; see the notes after the results.", "structure": {"cell": {"a": 16.447, "b": 3.865, "c": 9.736, "beta": 103.03}, "sites": [["Sn", "4i", 0.2476, 0, 0.2867], ["Ge", "4i", 0.1251, 0, 0.4213], ["Ge", "4i", 0.4326, 0, 0.9137], ["As", "4i", 0.15, 0, 0.0319], ["As", "4i", 0.1432, 0, 0.6786], ["As", "4i", 0.4645, 0, 0.6754]], "relaxed_in": "r²SCAN+rVV10", "starting_structure": "a calculated one, made by putting other elements into a structure from the Materials Project or the Crystallography Open Database and relaxing it with the learned potential PET-OMat"}, "values": {"mean_charges_e": {"Sn": 0.62, "Ge": 0.26, "As": -0.38}, "charges_of_unlike_sites_e": {"Ge1": 0.22, "Ge2": 0.3, "As1": -0.4, "As2": -0.41, "As3": -0.33}, "mean_basin_volumes_Å3": {"Sn": 24.1, "Ge": 20.6, "As": 28.5}}, "ground_state": {"method": "r²SCAN+rVV10", "program": "our DFT code", "energy_above_hull_meV_per_atom": 30, "magnetic_order": "none"}, "notes_on_the_results": {"notes": ["The remaining notes are on the crystal's structure and ground state.", "In r²SCAN+rVV10, a gap as narrow as this crystal's is often half the real one, or less."]}, "run_times": {"this_property": ["Our DFT code, r²SCAN+rVV10 single point with Bader charges (12 atoms, 144 k-points): 17 s on 16 vCPUs (AMD EPYC)."]}}